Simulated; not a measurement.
{"formula": "C18H12N6NiS4", "space_group": "P-1", "property": "band gap", "method": {"name": "HSE06, without phonons or spin–orbit coupling, but for the values that name the coupling", "program": "dft", "known_error": ""}, "notes": ["Coordinates of k are in the reciprocal axes of the conventional cell."], "values": {"band_gap_eV": 2.09, "gap_type": "indirect, but nearly direct", "valence_top_at": "zone-boundary point k = (0.5, 0, −0.5)", "conduction_bottom_at": "zone-boundary point k = (0, 0.5, −0.5)", "least_direct_gap_eV": 2.12, "least_direct_gap_at": "zone-boundary point k = (0, 0.5, −0.5)", "band_gap_with_spin_orbit_eV": 2.09}, "structure": {"cell": {"a": 7.321, "b": 8.87, "c": 9.236, "alpha": 115.4, "beta": 94.58, "gamma": 108.25}, "sites": [["Ni", "1a", 0, 0, 0], ["C", "2i", 0.1475, 0.4809, 0.2717], ["C", "2i", 0.1877, 0.7797, 0.4571], ["C", "2i", 0.2178, 0.4582, 0.4008], ["C", "2i", 0.2594, 0.763, 0.5897], ["C", "2i", 0.2611, 0.191, 0.8368], ["C", "2i", 0.2746, 0.6007, 0.561], ["C", "2i", 0.3173, 0.2546, 0.725], ["C", "2i", 0.3978, 0.2066, 0.9592], ["C", "2i", 0.398, 0.6958, 0.0113], ["N", "2i", 0.1343, 0.6391, 0.3037], ["N", "2i", 0.2304, 0.6106, 0.985], ["N", "2i", 0.3568, 0.299, 0.6262], ["H", "2i", 0.0824, 0.6525, 0.2055], ["H", "2i", 0.0993, 0.3777, 0.1429], ["H", "2i", 0.1702, 0.8999, 0.4663], ["H", "2i", 0.2289, 0.3312, 0.376], ["H", "2i", 0.3022, 0.875, 0.7138], ["H", "2i", 0.3314, 0.5841, 0.6627], ["S", "2i", 0.0098, 0.0779, 0.8088], ["S", "2i", 0.3191, 0.1047, 0.0785]], "relaxed_in": "r²SCAN+rVV10", "starting_structure": "a measured one from the Crystallography Open Database"}, "ground_state": {"method": "r²SCAN+rVV10", "program": "dft", "energy_above_hull_meV_per_atom": 286, "band_gap_eV": 1.19, "magnetic_order": "none"}, "notes_on_the_results": {"notes": ["Spin–orbit coupling doesn't change the gap in r²SCAN on this structure, and so is taken not to change HSE06's."]}, "run_times": {"this_property": ["HSE06 single point with band energies (41 atoms, 36 k-points, bands at 8 k-points): 31 s on 32 vCPUs (AMD EPYC).", "r²SCAN single point, 2 runs (41 atoms): 6 s (24 k-points) and 15 s (80 k-points) on 16 vCPUs (AMD EPYC).", "r²SCAN single point with band energies, 3 runs (41 atoms, 24 k-points): from 14 s (bands at 60 k-points) to 21 s (bands at 107 k-points) on 16 vCPUs (AMD EPYC), summing to 49 s.", "r²SCAN+SOC single point with band energies (41 atoms, 24 k-points, with a search for the band edges over many further k-points): 23 s on 16 vCPUs (AMD EPYC).", "Together these used 41 vCPU-minutes.", "Of these, the runs added for a study of the band edges with spin–orbit coupling (methods run: r²SCAN, r²SCAN+SOC) used 25 vCPU-minutes.", "A calculation may also rest on runs that weren't added for it."]}}